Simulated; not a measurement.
{"formula": "Li2MnUSe4", "space_group": "P2/m", "property": "Bader charges", "method": {"name": "r²SCAN, with Bader's analysis of the density", "program": "our DFT code", "known_error": "In our tests on over 100 crystals, our DFT code's and VASP's mean charges of an element differed by 0.01 e in the median, and by about 0.3 e at most, in perchlorates, where our DFT code's match a calculation with all the electrons."}, "notes": ["A Bader charge is not an oxidation state: in a salt it's usually smaller, and in an alloy it also counts how the atoms share the space.", "Our own script averages the atoms' charges, and gives any maximum of the density on a bond between two like atoms of a non-metal or metalloid to those atoms.", "The values leave out spin–orbit coupling.", "The remaining notes are on the crystal's structure and ground state.", "A partly filled 5f shell has several states in r²SCAN, and a calculation can end in one that is up to 0.1 eV per atom above the lowest, with another gap and another ranking of the magnetic orders.", "The ground state's moments on uranium are the spins alone, without the orbital moments that spin–orbit coupling brings. The real moments on uranium, and their order, may be quite different, or they may vanish.", "r²SCAN puts the filled 5f levels of uranium too high and the empty ones too low, so the real gap may be much wider than r²SCAN's.", "r²SCAN can choose the wrong magnetic order, or give one to a crystal that really has none."], "structure": {"cell": {"a": 6.764, "b": 4.028, "c": 6.842, "beta": 108.97}, "sites": [["Li", "1a", 0, 0, 0], ["Li", "1e", 0.5, 0.5, 0], ["Mn", "1f", 0, 0.5, 0.5], ["U", "1g", 0.5, 0, 0.5], ["Se", "2m", 0.2375, 0, 0.7392], ["Se", "2n", 0.2424, 0.5, 0.2442]], "relaxed_in": "r²SCAN", "starting_structure": "a calculated one from the Alexandria database"}, "values": {"mean_charges_e": {"Li": 0.91, "Mn": 1.2, "U": 1.96, "Se": -1.24}, "mean_basin_volumes_Å3": {"Li": 4.0, "Mn": 12.9, "U": 20.3, "Se": 33.8}}, "ground_state": {"method": "r²SCAN", "program": "our DFT code", "energy_above_hull_meV_per_atom": 17, "magnetic_order": "ferromagnetic"}, "run_times": {"this_property": ["Our DFT code, r²SCAN single point with Bader charges (8 atoms, 240 k-points, spin-polarised): 3.2 min on 16 vCPUs (Intel Xeon)."]}}